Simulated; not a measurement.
{"formula": "BaCrF5", "space_group": "C2/c", "property": "relaxed structure and formation energy", "method": {"name": "r²SCAN+U (U = 1 eV on Cr)", "program": "dft", "known_error": "On oxides and halides with a U in our tests, it missed measured formation enthalpies by 0.03 eV per atom and volumes by 1% on average. Its competing phases and elements may have used any of our builds. Put on one zero, their energies agreed within 0.13 meV per atom in nine of ten, but about one magnetic run in fifty ended in another state."}, "notes": ["A learned potential took the relaxation's first steps, and DFT finished it. No distortion of lower symmetry was looked for, except any that an order of spins or orbitals brings, so the crystal may be unstable against one.", "The hull is built from a list of measured and predicted phases of these elements, in the same method. Most of those were relaxed by a learned potential and then loosely by DFT, which in a few left the potential's cell as it was.", "The energies of the metals with a U, and of O₂, F₂ and Cl₂, each have a shift that is fitted to measured formation enthalpies.", "In our tests on fluorides of Cr and Co, the method favoured the metal's higher valence by about 0.2 eV per metal atom, which bears on the energy above the hull.", "A label such as F1 counts that element's sites, in the structure's order.", "The formation energy is relative to bcc Ba, Cr's fitted energy and F₂'s fitted energy.", "In our tests on five chlorides and bromides, the gap in r²SCAN with a U was up to 1.5 eV too narrow. We have tested no fluoride, whose gap may be several eV too narrow.", "r²SCAN+U can choose the wrong magnetic order, or give one to a crystal that really has none."], "caution": "Some of these results are doubtful; see the notes after them.", "values": {"formation_energy_eV_per_atom": -3.52, "energy_above_hull_meV_per_atom": 95, "band_gap_eV": 3.19, "gap_is_direct": true, "least_direct_gap_eV": 3.19, "density_g_per_cm3": 3.86, "volume_Å3_per_atom": 17.47, "magnetic_order": "antiferromagnetic", "kind_of_order_is_decided_in_this_method": true, "net_moment_μB_per_formula_unit": 0.0, "dimensions_of_bonding": 3, "is_polar": false, "nearest_neighbours_Å": {"Cr–F": 1.87, "Ba–F": 2.54}, "neighbours": {"Ba": "7 F at 2.54 to 2.81 Å [distorted BaF₇ pentagonal bipyramid]", "Cr": "6 F (2 at 1.87, 2 at 1.91 and 2 at 2.00 Å) [CrF₆ octahedron]", "F1": "2 Cr at 2.00 Å (158° apart) and 1 Ba at 2.81 Å", "F2": "1 Cr at 1.91 Å and 2 Ba at 2.61 and 2.62 Å", "F3": "1 Cr at 1.87 Å and 1 Ba at 2.54 Å"}, "shortest_distances_of_other_pairs_Å": {"Ba–Cr": 3.75, "Cr–Cr": 3.93, "Ba–Ba": 3.99}, "lowest_mixture_of_other_formulas": [{"formula": "CrF3", "space_group": "R-3c", "share_of_atoms": 0.571, "formation_energy_eV_per_atom": -3.044, "structure_is_from": "the Materials Project"}, {"formula": "BaF2", "space_group": "Fm-3m", "share_of_atoms": 0.429, "formation_energy_eV_per_atom": -4.197, "structure_is_from": "the Materials Project"}], "energy_above_that_mixture_meV_per_atom": 19}, "structure": {"cell": {"a": 9.626, "b": 7.073, "c": 7.866, "beta": 113.99}, "sites": [["Ba", "4e", 0, 0.4516, 0.25], ["Cr", "4a", 0, 0, 0], ["F", "4e", 0, 0.0545, 0.25], ["F", "8f", 0.0226, 0.2662, 0.975], ["F", "8f", 0.2116, 0.0323, 0.6085]], "relaxed_in": "r²SCAN+U (U = 1 eV on Cr)", "before_relaxation": {"source": "a calculated one from the Alexandria database", "space_group": "C2/c", "cell": {"a": 9.789, "b": 7.163, "c": 8.044, "beta": 114.32}, "sites": [["Ba", "4e", 0, 0.4534, 0.25], ["Cr", "4a", 0, 0, 0], ["F", "4e", 0, 0.0551, 0.25], ["F", "8f", 0.015, 0.269, 0.9735], ["F", "8f", 0.2131, 0.0225, 0.609]]}}, "notes_on_the_results": {"notes": ["Through its 7 F, Ba shares edges with 2 Ba and 2 Cr, and corners with 4 Cr. Through its 6 F, Cr shares edges with 2 Ba, and corners with 4 Ba and 2 Cr (Cr–F–Cr 158°).", "The crystal lies 95 meV per atom above another structure of this formula, one from the Materials Project in space group P2_12_12_1. That structure has a formation energy of −3.615 eV per atom and 13.9 Å³ per atom, and is listed with 28 atoms in its primitive cell. On its own mesh of k-points, that structure's gap is 4.1 eV in r²SCAN+U (a full calculation may find another magnetic order, and a gap that differs by about 1 eV). The Materials Project or the COD lists a sample in that space group.", "The relaxed crystal is itself among the listed phases, one built by analogy with a form of CaCrF₅.", "In rougher runs, whose k-points may differ, another magnetic order lies only 3.0 meV per Cr above the one that is given, and has a gap in r²SCAN+U that is about 0.4 eV narrower.", "Occupations of the d shells' natural orbitals, out of 1 for each spin, with U = 1 eV on Cr: Cr, majority 0.98, 0.97, 0.96, 0.26, 0.21 and minority 0.21, 0.17, 0.10, 0.09, 0.07.", "The band gap is direct, at the zone-boundary point k = (1, 0, 0). The valence bands are as high at the zone-boundary point k = (1, 0, −0.5), to within 0.01 eV. Here k is in the reciprocal axes of the conventional cell."]}, "run_times": {"relaxation_and_ground_state": ["The learned potential PET-OMat, first guess at the structure, which DFT may not use (14 atoms): 9 s on 4 vCPUs (AMD EPYC).", "r²SCAN+U single point, 6 runs (14 atoms): from 12 s (45 k-points, light settings) to 19 s (45 k-points, spin-polarised) on 4 vCPUs (AMD EPYC), summing to 91 s.", "r²SCAN+U single point, 9 runs (spin-polarised): from 7 s (14 atoms, 45 k-points, light settings) to 23 s (14 atoms, 192 k-points) on 16 vCPUs (AMD EPYC), summing to 1.8 min.", "r²SCAN+U relaxation (14 atoms, 45 k-points, spin-polarised, 8 steps): 26 s on 16 vCPUs (AMD EPYC).", "r²SCAN+U single point with band energies, 2 runs (14 atoms, 192 k-points, spin-polarised): 28 s (bands at 83 k-points) and 34 s (bands at 180 k-points) on 16 vCPUs (AMD EPYC).", "Together these used 59 vCPU-minutes."]}}